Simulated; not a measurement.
{"formula": "Ba2Sb", "space_group": "I4/mmm", "property": "surface energy and work function", "of": {"face": "(1 1 0)", "termination": "half a plane of Ba, with BaSb at 1.84 Å beneath it as cut"}, "method": {"name": "r²SCAN+rVV10 on a slab", "program": "dft", "known_error": "In our r²SCAN tests, work functions were 0.2 eV too low on average and up to 0.7 (37 faces of 16 crystals), and five elements' mean surface energies within 21% of measurement; compounds' are untested."}, "notes": ["Those differ slightly, which adds to the error of any difference between the runs, and can by itself fail a check.", "The surface stress is rough: in our test on one face of a metal, it went from 0.8 to 1.9 N/m with the mesh and the thickness.", "The cut leaves half of one plane on each side, and a face that ends in a whole plane can have very different values.", "The cut breaks 14.4 Ba–Ba (3.67 to 4.52 Å) and 11.5 Ba–Sb (3.63 to 3.78 Å) bonds per nm², for the two new faces together.", "The slab is bare and stoichiometric. A learned potential (PET-OMat) chose its cut and starting positions, from which r²SCAN+rVV10 relaxed it. A reconstruction may have been missed, and no other thickness was tried.", "The values leave out spin–orbit coupling."], "caution": "Some of these results are doubtful; see the notes after them.", "values": {"surface_energy_J_per_m2": 0.44, "work_function_eV": 1.96, "tensile_surface_stress_averaged_over_directions_N_per_m": 0.5, "outer_atoms_move_out_from_slab_middle_A": {"Ba": 0.07}}, "structure": {"cell": {"a": 5.195, "c": 18.937}, "sites": [["Ba", "4c", 0, 0.5, 0], ["Ba", "4e", 0, 0, 0.1803], ["Sb", "4e", 0, 0, 0.3661]], "relaxed_in": "r²SCAN+rVV10", "starting_structure": "a calculated one from the Materials Project", "slab": {"atoms": 24, "thickness_A": 14.7, "surface_cell": {"a": 7.35, "b": 10.16, "gamma": 111.2}}}, "ground_state": {"method": "r²SCAN+rVV10", "program": "dft", "energy_above_hull_meV_per_atom": 22, "magnetic_order": "none", "kind_of_order_is_decided_in_this_method": false}, "notes_on_the_results": {"notes": ["Relaxing moves Ba atoms by up to 1.1 Å, so the values are of a face that has rearranged, and may no longer end as it was cut.", "The remaining notes are on the crystal's structure and ground state.", "The magnetic order is undecided, since the lowest states are too close to rank with confidence."]}, "run_times": {"this_property": ["The learned potential PET-OMat, first guess at the structure, which DFT may not use (6 atoms): 13 s on 4 vCPUs (Intel Xeon).", "The learned potential PET-OMat, screening and relaxations of candidate slabs, 3 runs (at most 112 atoms): from 15 s (1 face) to 2.1 min (12 faces) on 16 vCPUs (Intel Xeon), summing to 2.8 min.", "r²SCAN+rVV10 relaxation in a fixed cell, 3 runs (cell with vacuum): from 12 s (12 atoms, 49 k-points, 4 steps) to 2.7 min (36 atoms, 14 k-points, 10 steps) on 16 vCPUs (AMD EPYC), summing to 4.1 min.", "r²SCAN+rVV10 single point, 7 runs: from 13 s (12 atoms, 121 k-points, cell with vacuum) to 1.9 min (24 atoms, 64 k-points, cell with vacuum) on 16 vCPUs (AMD EPYC), summing to 4.8 min.", "r²SCAN+rVV10 relaxation in a fixed cell (18 atoms, 28 k-points, cell with vacuum, 6 steps): 7.7 min on 16 vCPUs (AMD EPYC).", "r²SCAN+rVV10 single point (18 atoms, 66 k-points, cell with vacuum): 2.5 min on 16 vCPUs (AMD EPYC).", "Together these used 5.9 vCPU-hours.", "These runs were for 4 cuts of its faces together."]}}